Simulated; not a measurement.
{"formula": "CeMgSn", "space_group": "Pnma", "property": "plasma frequency and Fermi velocity", "method": {"name": "r²SCAN", "program": "The DFT code and BoltzTraP2 26.3.1", "known_error": "In our tests on 28 metals, its plasma frequencies missed the measured ones by 13% in the median and were mostly too high, most of all in the magnets Fe and FeSn, at 1.7 and 2.6 times the measured."}, "notes": ["BoltzTraP2 interpolated the bands from 5040 irreducible k-points. The sums over the Fermi surface are at 300 K, without spin–orbit coupling. The plasma frequency is Drude's, unscreened. All electrons are taken to have one mean free path λ, which isn't calculated. Correlations that make electrons heavier are left out.", "These are the figures of the magnetic order that is given, and can change much with that order.", "Where Ce's 4f states lie at the Fermi level, their correlation can make the real velocity and plasma frequency far lower.", "The remaining notes are on the crystal's structure and ground state.", "r²SCAN leaves the 4f electron of trivalent Ce at the Fermi level, which can make an insulator a metal. A partly filled 4f shell has several states in r²SCAN, and a calculation can end in one that is up to 0.1 eV per atom above the lowest.", "r²SCAN can give a metal moments that are too large, or that the real one lacks, and can choose the wrong order."], "caution": "The crystal's structure or ground state is in some doubt; see the notes after the results.", "values": {"plasma_frequency_eV": 1.45, "rms_fermi_velocity_1e5_m_per_s": 2.38, "resistivity_times_mean_free_path_1e-16_ohm_m2": 64.4, "lowest_plasma_frequency_eV": 1.06, "highest_plasma_frequency_eV": 1.63, "resistivity_times_mean_free_path_along_best_axis_1e-16_ohm_m2": 54.0, "resistivity_times_mean_free_path_along_worst_axis_1e-16_ohm_m2": 98.0, "spin_polarisation_of_current_percent": 28}, "structure": {"cell": {"a": 7.879, "b": 4.646, "c": 9.079}, "sites": [["Ce", "4c", 0.0189, 0.25, 0.1769], ["Mg", "4c", 0.1529, 0.25, 0.5647], ["Sn", "4c", 0.2766, 0.25, 0.8812]], "relaxed_in": "r²SCAN", "starting_structure": "a calculated one from the Materials Project"}, "ground_state": {"method": "r²SCAN", "program": "dft", "energy_above_hull_meV_per_atom": 7, "magnetic_order": "ferromagnetic", "kind_of_order_is_decided_in_this_method": false}, "notes_on_the_results": {"notes": ["The plasma frequency is 1.63 eV along c, 1.60 along b and 1.06 along a, with a root mean square of 1.45.", "The resistivity times λ is 54.0 × 10⁻¹⁶ Ω m² along c, 56.1 along b and 98.0 along a, with a harmonic mean of 64.4.", "The mean plasma frequency is 1.16 eV for the majority spin and 0.87 eV for the minority spin, which add in squares. In these sums the two spins have 0.19 and 0.20 states per eV and atom, with root-mean-square velocities of 2.72 and 2.00 × 10⁵ m/s. With one relaxation time, the current's spin polarisation is 28%, in favour of the majority spin.", "The remaining notes are on the crystal's structure and ground state.", "The crystal lies 7 meV per atom above another structure of this formula, one from the Materials Project in space group Pnma, which starts out like this one and relaxes to a lower minimum.", "The lower structure of this formula is probably the crystal itself, calculated on other k-points, so the energy above the hull may be only their error."]}, "run_times": {"this_property": ["r²SCAN single point with band energies, 21 runs (12 atoms, 280 k-points, spin-polarised): from 6.0 min (bands at 320 k-points) to 14 min (bands at 630 k-points) on 16 vCPUs, summing to 2.7 h.", "BoltzTraP2, band interpolation and Boltzmann transport, 5 runs (12 atoms): from 3 s (18 bands, 52 irreducible k-points) to 21 s (19 bands, 1,944 irreducible k-points) on 4 vCPUs (AMD EPYC), summing to 38 s.", "BoltzTraP2, band interpolation and Boltzmann transport (12 atoms, 19 bands, 5,040 irreducible k-points): 94 s on 32 vCPUs (AMD EPYC).", "Together these used 45 vCPU-hours."]}}